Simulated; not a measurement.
{"formula": "HfZrRu2", "space_group": "P4/mmm", "property": "electric field gradients and quadrupole couplings", "method": {"name": "r²SCAN", "program": "dft", "known_error": "In our tests on 74 crystals, 83 quadrupole couplings of various elements lay typically 10% from the measured ones, and within 25% four times in five, though small ones can be far off."}, "notes": ["The gradients are for atoms at rest. Vzz is the tensor's principal value of largest size. A coupling is the size of eQVzz/h, for the isotope's tabulated quadrupole moment Q (Stone, IAEA, INDC(NDS)-0833, 2021).", "Spin–orbit coupling is left out, which can move the gradients at and beside Hf. In our tests it moved some heavy elements' by next to nothing, and Bi's in Bi₂Se₃ by over half."], "caution": "Some of these results are doubtful; see the notes after them.", "structure": {"cell": {"a": 4.589, "c": 3.244}, "sites": [["Hf", "1a", 0, 0, 0], ["Zr", "1c", 0.5, 0.5, 0], ["Ru", "2e", 0, 0.5, 0.5]], "relaxed_in": "r²SCAN", "starting_structure": "a calculated one from the Alexandria database"}, "values": {"sites": {"Hf": {"Vzz_1e21_V_per_m2": -0.53, "asymmetry": 0.0, "Vzz_axis": "along c", "isotope": "177Hf", "quadrupole_coupling_size_MHz": 43.5, "highest_NQR_line_MHz": 9.33}, "Zr": {"Vzz_1e21_V_per_m2": 0.33, "asymmetry": 0.0, "isotope": "91Zr", "quadrupole_coupling_size_MHz": 1.41, "highest_NQR_line_MHz": 0.422}, "Ru": {"Vzz_1e21_V_per_m2": 0.87, "asymmetry": 0.84, "isotope": "101Ru", "quadrupole_coupling_size_MHz": 9.71, "highest_NQR_line_MHz": 2.64}}}, "ground_state": {"method": "r²SCAN", "program": "dft", "energy_above_hull_meV_per_atom": 2, "magnetic_order": "none"}, "notes_on_the_results": {"notes": ["At Hf, a coarser mesh of k-points changes the gradient by 12%.", "At Zr and Ru, a coarser mesh of k-points may change the gradient by up to a quarter, or by 0.04 × 10²¹ V/m² where it is small.", "Where the asymmetry is near 1, Vzz's sign and axis say little."]}, "run_times": {"this_property": ["r²SCAN single point with electric field gradients (4 atoms, 13,872 k-points): 17 s on 16 vCPUs (AMD EPYC).", "r²SCAN single point with electric field gradients (4 atoms, 5,508 k-points): 33 s on 4 vCPUs (AMD EPYC).", "Together these used 6.7 vCPU-minutes."]}}